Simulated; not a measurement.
{"formula": "YSc5P6", "space_group": "C2/m", "property": "band gap", "method": {"name": "HSE06, without phonons or spin–orbit coupling", "program": "dft", "known_error": "In our tests HSE06 closed several narrow gaps, of up to 0.3 eV, and an optical one of 0.75 eV. A zero can also be false where the real crystal has a lower symmetry."}, "structure": {"cell": {"a": 6.592, "b": 11.42, "c": 6.594, "beta": 109.52}, "sites": [["Y", "2a", 0, 0, 0], ["Sc", "2d", 0, 0.5, 0.5], ["Sc", "4g", 0, 0.3329, 0], ["Sc", "4h", 0, 0.1649, 0.5], ["P", "4i", 0.2571, 0, 0.7453], ["P", "8j", 0.2437, 0.329, 0.7444]], "relaxed_in": "r²SCAN", "starting_structure": "a calculated one from the Alexandria database"}, "values": {"band_gap_eV": 0.0}, "ground_state": {"method": "r²SCAN", "program": "dft", "energy_above_hull_meV_per_atom": 17, "band_gap_eV": 0.0, "magnetic_order": "none"}, "run_times": {"this_property": ["HSE06 single point with band energies (12 atoms, 4×4×4 k-mesh, bands at 3 k-points): 21 s on 16 vCPUs (AMD EPYC)."]}}